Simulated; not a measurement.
{"formula": "CuAgAuZn2", "space_group": "Cmcm", "property": "plasma frequency and Fermi velocity", "method": {"name": "r²SCAN", "program": "The DFT code and BoltzTraP2 26.3.1", "known_error": "In our tests on 28 metals, its plasma frequencies missed the measured ones by 13% in the median and were mostly too high, most of all in the magnets Fe and FeSn, at 1.7 and 2.6 times the measured."}, "notes": ["BoltzTraP2 interpolated the bands from 1629 irreducible k-points. The sums over the Fermi surface are at 300 K, without spin–orbit coupling. The plasma frequency is Drude's, unscreened. All electrons are taken to have one mean free path λ, which isn't calculated. Correlations that make electrons heavier are left out."], "structure": {"cell": {"a": 3.955, "b": 19.742, "c": 3.782}, "sites": [["Cu", "4c", 0, 0.1534, 0.25], ["Ag", "4c", 0, 0.9481, 0.25], ["Au", "4c", 0, 0.3431, 0.25], ["Zn", "4c", 0, 0.555, 0.25], ["Zn", "4c", 0, 0.7524, 0.25]], "relaxed_in": "r²SCAN", "starting_structure": "a calculated one from the Alexandria database"}, "values": {"plasma_frequency_eV": 7.45, "rms_fermi_velocity_1e5_m_per_s": 11.4, "resistivity_times_mean_free_path_1e-16_ohm_m2": 10.5, "lowest_plasma_frequency_eV": 6.84, "highest_plasma_frequency_eV": 7.84, "resistivity_times_mean_free_path_along_best_axis_1e-16_ohm_m2": 9.49, "resistivity_times_mean_free_path_along_worst_axis_1e-16_ohm_m2": 12.3}, "ground_state": {"method": "r²SCAN", "program": "dft", "energy_above_hull_meV_per_atom": 36, "magnetic_order": "none"}, "notes_on_the_results": {"notes": ["The plasma frequency is 7.84 eV along c, 7.63 along a and 6.84 along b, with a root mean square of 7.45. On their own k-mesh, these sums have 0.24 states per eV and atom at the Fermi level.", "The resistivity times λ is 9.49 × 10⁻¹⁶ Ω m² along c, 10.1 along a and 12.3 along b, with a harmonic mean of 10.5."]}, "run_times": {"this_property": ["r²SCAN single point with band energies (10 atoms, 280 k-points, bands at 98 k-points): 14 s on 4 vCPUs (AMD EPYC).", "r²SCAN single point with band energies, 7 runs (10 atoms, 280 k-points): from 14 s (bands at 814 k-points) to 23 s (bands at 320 k-points) on 16 vCPUs (AMD EPYC), summing to 2.2 min.", "BoltzTraP2, band interpolation and Boltzmann transport, 4 runs (10 atoms, 6 bands): from 11 s (98 irreducible k-points) to 21 s (1,629 irreducible k-points) on 4 vCPUs (AMD EPYC), summing to 63 s.", "Together these used 41 vCPU-minutes."]}}